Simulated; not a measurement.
{"series": "Core levels of the products of the adsorption of the hydrogen halides on bare Al(111)", "what_changes": "the halogen", "about": "These values are gathered from the members' own records, and the series may have further members that aren't given here. A pair of members is compared in the methods that have both. The methods disagree on it if two put it in opposite orders, each by more than any stated margin, and it's otherwise too close to tell if one is within that margin. Signs are counted likewise. A percentage is null where the mean size is within the margin. Agreement between methods doesn't show that they're right.", "quantities": [{"quantity": "shift of the named atom's line from the free molecule's, in eV", "methods_and_checks": ["Plane-wave PAW DFT in VASP 6.6.1, as the difference of total energies with and without a core hole, corrected on a surface for the hole's periodic images. Each functional takes the same structure, which r²SCAN+rVV10 in our DFT code relaxed, mostly from a learned potential's proposal. Each element's binding energies are tied to one measured line, so the functionals' agreement on their size shows little, and it's their changes between members that test them. The runs have a frozen core, and on our test molecules r²SCAN's 2p shifts of Al, Si, P and S were on average 6 to 7% larger than all-electron PySCF's, by up to 0.6 eV, and some metals' were off by as large a share or more. A small shift whose initial- and final-state parts nearly cancel can be off by a larger one. A member with unlike atoms of an element gives the sort that its note names. Unless the quantity names an element, that atom can be of another element from one member to the next, as the one that binds comes first. Outside metals each face has its own zero, its vacuum level, so a change of binding energy between faces includes that of their potentials, and spectra wouldn't show it as it stands. Members can differ in their site and coverage, and their own records have the known errors."], "members": [{"member": "HCl", "note": "2p3/2 of Cl, bonded to Al of the surface; counted from free HCl's Cl bonded to H; its sort is unchecked against measurements", "r²SCAN": -5.25, "RPBE": -5.3, "PBEsol": -5.12}, {"member": "HBr", "note": "3d5/2 of Br, bonded to Al of the surface; counted from free HBr's Br bonded to H; its sort is unchecked against measurements", "r²SCAN": -4.9, "RPBE": -4.92, "PBEsol": -4.77}], "agreement": {"margin": 0.1, "all methods": {"on_each_member's_sign": {"agree": 2, "disagree": 0}, "on_each_pair's_order": {"agree": 1, "disagree": 0}}, "RPBE against r²SCAN": {"on_each_member's_sign": {"agree": 2, "disagree": 0}, "on_each_pair's_order": {"agree": 1, "disagree": 0}, "mean_difference": -0.035, "mean_absolute_difference_as_percent_of_the_mean_size": 0.7, "mean_absolute_difference_in_changes_between_members_as_percent_of_their_mean_size": 8.6}, "PBEsol against r²SCAN": {"on_each_member's_sign": {"agree": 2, "disagree": 0}, "on_each_pair's_order": {"agree": 1, "disagree": 0}, "mean_difference": 0.13, "mean_absolute_difference_as_percent_of_the_mean_size": 2.6, "mean_absolute_difference_in_changes_between_members_as_percent_of_their_mean_size": 0.0}}}, {"quantity": "shift from the substrate's own line, of a surface atom that the species has changed, in eV", "methods_and_checks": ["Plane-wave PAW DFT in VASP 6.6.1, as the difference of total energies with and without a core hole, corrected on a surface for the hole's periodic images. Each functional takes the same structure, which r²SCAN+rVV10 in our DFT code relaxed, mostly from a learned potential's proposal. Each element's binding energies are tied to one measured line, so the functionals' agreement on their size shows little, and it's their changes between members that test them. The runs have a frozen core, and on our test molecules r²SCAN's 2p shifts of Al, Si, P and S were on average 6 to 7% larger than all-electron PySCF's, by up to 0.6 eV, and some metals' were off by as large a share or more. A small shift whose initial- and final-state parts nearly cancel can be off by a larger one. A member with unlike atoms of an element gives the sort that its note names. Unless the quantity names an element, that atom can be of another element from one member to the next, as the one that binds comes first. Outside metals each face has its own zero, its vacuum level, so a change of binding energy between faces includes that of their potentials, and spectra wouldn't show it as it stands. Members can differ in their site and coverage, and their own records have the known errors."], "members": [{"member": "HCl", "note": "2p3/2 of surface Al bonded to 6 Al, and to Cl of the species; its sort is unchecked against measurements", "r²SCAN": 0.35, "RPBE": 0.36, "PBEsol": 0.36}, {"member": "HBr", "note": "2p3/2 of surface Al bonded to 6 Al, and to Br of the species; its sort is unchecked against measurements", "r²SCAN": 0.32, "RPBE": 0.34, "PBEsol": 0.34}], "agreement": {"margin": 0.1, "all methods": {"on_each_member's_sign": {"agree": 2, "disagree": 0}, "on_each_pair's_order": {"agree": 0, "disagree": 0, "too_close_to_tell": 1}}, "RPBE against r²SCAN": {"on_each_member's_sign": {"agree": 2, "disagree": 0}, "on_each_pair's_order": {"agree": 0, "disagree": 0, "too_close_to_tell": 1}, "mean_difference": 0.015, "mean_absolute_difference_as_percent_of_the_mean_size": 4.5, "mean_absolute_difference_in_changes_between_members_as_percent_of_their_mean_size": null}, "PBEsol against r²SCAN": {"on_each_member's_sign": {"agree": 2, "disagree": 0}, "on_each_pair's_order": {"agree": 0, "disagree": 0, "too_close_to_tell": 1}, "mean_difference": 0.015, "mean_absolute_difference_as_percent_of_the_mean_size": 4.5, "mean_absolute_difference_in_changes_between_members_as_percent_of_their_mean_size": null}}}]}